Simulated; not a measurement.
{"formula": "ZnSc2S4", "space_group": "Fd-3m", "property": "point defect", "of": {"defect": "Zn on S's site"}, "method": {"name": "r²SCAN supercell at one k-point, searched from several starting structures in PBEsol, corrected for its size, and set against HSE06's band edges", "program": "VASP 6.6.1, with our DFT code for the band edges and the permittivity, and pydefect 0.10.1 for the correction", "known_error": "This sort of defect wasn't checked systematically, but donors' levels deeper than 0.1 eV were 0.4 eV from measured ones on average, and anion vacancies' 0.6 eV; formation energies were 0.5 eV off for Schottky and Frenkel pairs, nearly all in halides, and a like calculation of neutral oxygen vacancies was 0.8 eV off."}, "notes": ["Only the nearest neighbours are listed, so longer bonds may be left out."], "caution": "Some of these results are doubtful; see the notes after them.", "values": {"host_band_gap_eV": 1.57, "stable_charges": null, "transition_levels": [{"charges": "+2/+1", "above_valence_band_eV": 1.5, "below_conduction_band_eV": 0.07, "kind": "shallow donor"}, {"charges": "+1/0", "above_valence_band_eV": 1.55, "below_conduction_band_eV": 0.02, "kind": "shallow donor"}], "formation_energy_with_fermi_level_at_valence_band_top_eV": {"+2": -0.77, "+1": 0.72, "0": 2.28}, "formation_energy_with_fermi_level_in_mid_gap_eV": 0.8, "growth_for_these_energies": {"favours_the_defect": "most", "chemical_potentials_from_elements_at_0_K_eV": {"Zn": -0.05, "S": -1.92}, "in_equilibrium_with": ["solid Sc₂S₃ from the Materials Project", "solid ZnS from the Materials Project", "solid Sc₃S₄ (structure by analogy)"]}, "opposite_growth": {"chemical_potentials_from_elements_at_0_K_eV": {"Zn": -1.96, "S": 0.0}, "in_equilibrium_with": ["elemental S", "solid ZnS from the Materials Project"], "adds_to_formation_energy_eV": 3.83}}, "structure": {"origin_choice": 2, "cell": {"a": 10.491}, "sites": [["Zn", "8a", 0.125, 0.125, 0.125], ["Sc", "16d", 0.5, 0.5, 0.5], ["S", "32e", 0.2545, 0.2545, 0.2545]], "relaxed_in": "r²SCAN", "starting_structure": "a calculated one from the Materials Project"}, "ground_state": {"method": "r²SCAN", "program": "our DFT code", "energy_above_hull_meV_per_atom": 3, "magnetic_order": "none"}, "notes_on_the_results": {"notes": ["Charges from +2 to −4 were calculated, in a supercell of 56 atoms whose images lie 10.5 Å apart. There, at one mean-value k-point, away from Γ, VASP relaxed 14 defect structures with PBEsol, and then, with r²SCAN, the best at each charge that the defect held. A relaxation stops, often at its first step in the second functional, once it is predicted to gain under 4 meV more in the first or 8 meV in the second, and that gain is counted. One that runs out of steps may have up to 50 meV left. The size correction (after Kumagai and Oba) uses a static permittivity of 15.4.", "Aligned by the mean electrostatic potential, HSE06's valence-band top lies 0.35 eV below r²SCAN's, and its conduction-band bottom 0.28 eV above r²SCAN's, whose gap is 0.94 eV with the supercell's settings. Unless it is said below, a deep level stays put while those edges move, so its depth changes by that edge's shift.", "The level (+2/+1) is shallow: no deeper state of its electron was found by a search that began in PBEsol, and a hydrogen-like model with a calculated band mass of 0.32 free-electron masses binds it by roughly 0.073 eV. The level (+1/0) is shallow: no deeper state of its electron was found by a search that began in PBEsol, and a hydrogen-like model with a calculated band mass of 0.32 free-electron masses binds it by roughly 0.018 eV.", "At a charge of +2, it has 2 Zn at 2.67 to 3.53 Å, 3 Sc at 2.97 to 3.70 Å and 2 S at 2.97 Å, where S had 1 Zn at 2.35 Å and 3 Sc at 2.58 Å, and lies 1.0 Å off the site.", "These energies put the crystal 3 meV per atom above its competing phases of other formulas, which is within the functional's error, so it is taken as level with them, which narrows the chemical potentials' range or fixes them.", "A separate search, for the crystal's doping limits, found this defect lower, with a formation energy at the valence-band top of −1.83 eV at a charge of +4. So which charges are stable isn't settled, nor is any level or energy that this undercuts.", "These numbers aren't settled, and are only for information. The charges that came out stable are +2, +1 and 0.", "With the Fermi level less than 0.39 eV above the valence-band top its energy is below zero, so it would form until it had pushed the Fermi level back.", "The remaining notes are on the crystal's structure and ground state.", "Learned potentials relaxed some other structures of this formula and put them higher, and DFT didn't calculate them, so one may still be lower.", "At its size, the gap in r²SCAN is typically 20 to 40% too narrow, by our tests, and can be under half the real one."]}, "run_times": {"this_property": ["Our DFT code, r²SCAN single point (14 atoms, 3×3×3 k-mesh): 7 s on 4 vCPUs (AMD EPYC).", "Our DFT code, HSE06 single point (14 atoms, 4×4×4 k-mesh): 33 s on 16 vCPUs (AMD EPYC).", "Our DFT code, r²SCAN single point with band energies (14 atoms, 4×4×4 k-mesh, bands at 4 k-points): 10 s on 4 vCPUs (AMD EPYC).", "Our DFT code, r²SCAN DFPT Γ-point phonons, permittivity and Born charges with their ground state (14 atoms, 5×5×5 k-mesh, further k-points of its own for the field's response): 49 s on 16 vCPUs (AMD EPYC).", "pydefect, finite-size charge corrections, 12 runs: 2 to 4 s each on 4 vCPUs, summing to 31 s.", "Its runs, timed or not, include those on the perfect crystal, and any on an element, but not those behind its hull of competing phases."]}}